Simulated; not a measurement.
{"formula": "Ag2GaBSe4", "space_group": "I-4", "property": "point defect", "of": {"defect": "Ag vacancy", "site": ["Ag", "2c", 0, 0.5, 0.25]}, "method": {"name": "HSE06 supercell at one k-point, with the atoms held where r²SCAN left them after a search in PBEsol, and corrected for its size", "program": "VASP 6.6.1, with our DFT code for the band gap and the permittivities, and pydefect 0.10.1 for the correction", "known_error": "This sort of defect wasn't checked systematically, but donors' levels deeper than 0.1 eV were 0.3 eV from measured ones on average, and anion vacancies' 0.5 eV."}, "notes": ["A shallow level's depth isn't the hybrid's own, since the model takes its mass and permittivity from the study in r²SCAN.", "The remaining notes are on the crystal's structure and ground state.", "r²SCAN puts Cu's and Ag's filled d levels too high, so such a compound's gap is typically 0.6 to 1.1 eV too narrow, and can close."], "caution": "Some of these results are doubtful; see the notes after them.", "structure": {"cell": {"a": 5.883, "c": 10.154}, "sites": [["Ag", "2a", 0, 0, 0], ["Ag", "2c", 0, 0.5, 0.25], ["Ga", "2b", 0, 0, 0.5], ["B", "2d", 0, 0.5, 0.75], ["Se", "8g", 0.1935, 0.2786, 0.6366]], "relaxed_in": "r²SCAN", "starting_structure": "a calculated one from the Alexandria database"}, "values": {"host_band_gap_eV": 1.93, "stable_charges": [0, -1], "transition_levels": [{"charges": "0/-1", "above_valence_band_eV": 0.06, "below_conduction_band_eV": 1.87, "kind": "shallow acceptor"}]}, "ground_state": {"method": "r²SCAN", "program": "our DFT code", "energy_above_hull_meV_per_atom": 29, "magnetic_order": "none"}, "notes_on_the_results": {"notes": ["Charges from +1 to −1 were calculated, in a supercell of 48 atoms whose images lie 10.6 Å apart. There, at one mean-value k-point, away from Γ, VASP relaxed seven defect structures with PBEsol, and then, with r²SCAN, the best at each charge that the defect held. A relaxation stops, often at its first step in the second functional, once it is predicted to gain under 4 meV more in the first or 8 meV in the second, and that gain is counted. One that runs out of steps may have up to 50 meV left. The size correction (after Kumagai and Oba) uses a static permittivity of 10.1 to 11.0 by axis. Of two sites it is on the one that is lowest at a charge of −1, by 0.10 eV in PBEsol. Its other charges were started only there, and on another site its levels may differ.", "VASP then ran HSE06 on two of the defect's structures and on the perfect cell, with the atoms held. Those are the states that were stable in r²SCAN or might become so, and the hybrid hasn't tested any other charge. The valence-band top is the perfect cell's highest level, moved by r²SCAN's step from its k-point to the true top, and the gap of 1.9 eV is HSE06's by our DFT code.", "As the Fermi level rises through the gap, the defect's charge goes from 0 to −1. (0/−1) is shallow: no deeper state of its hole was found, and a hydrogen-like model with a calculated band mass of 0.5 free-electron masses binds it by roughly 0.059 eV. No positive state was found to be stable in the gap.", "Counting from the valence-band top, the study from r²SCAN's energies, in the same gap, has (0/−1) shallow, about 0.059 eV from the valence-band top by a hydrogen-like model.", "At a charge of −1, its 4 nearest Se (at first 2.70 Å away) move about 0.15 Å inwards.", "In HSE06 some of the charge is in a band at a charge of 0, so that state is left out.", "These further numbers aren't settled. A state at a charge of 0 isn't counted, since some of the charge is in a band. If it is counted, then by HSE06's own states, at 0 and −1, (0/−1) lies 0.20 eV above the valence-band top. The energy of so spread a hole depends on the cell. At its one k-point, the perfect crystal's highest filled level lies 0.03 eV below the valence-band top, and the hole gains up to 0.12 eV by exchange with itself."]}, "run_times": {"this_property": ["Our DFT code, r²SCAN single point (8 atoms, 4×4×4 k-mesh): 5 s on 4 vCPUs (AMD EPYC 9R45).", "Our DFT code, HSE06 single point with band energies (8 atoms, 5×5×5 k-mesh, bands at 1 k-point): 82 s on 16 vCPUs (AMD EPYC).", "Our DFT code, r²SCAN single point with band energies (8 atoms, 5×5×5 k-mesh, bands at 4 k-points): 12 s on 4 vCPUs (AMD EPYC).", "Our DFT code, r²SCAN DFPT Γ-point phonons, permittivity and Born charges with their ground state (8 atoms, 128 k-points, 432-point k-mesh for the density and further k-points of its own for the field's response): 77 s on 16 vCPUs (AMD EPYC).", "pydefect, finite-size charge corrections, 7 runs: 2 to 3 s each on 4 vCPUs (AMD EPYC), summing to 18 s.", "Its runs, timed or not, include those on the perfect crystal, and the semilocal search for the defect's structures."]}}